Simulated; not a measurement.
{"formula": "Rb2K4Co2O5", "space_group": "P4_2/mnm", "property": "band gap and magnetic moments under pressure", "method": {"name": "r²SCAN+U (U = 2.3 eV on Co), from cells of slightly less and more volume with the shape and atoms relaxed, at 0 K", "program": "dft", "known_error": "In our tests of r²SCAN on nine mostly stiff crystals without moments, the gap's dE/d ln V was on average 1.0 eV from the measured one and its dE/dP 7 meV per GPa, though a soft crystal's error per GPa can be many times that, and those tests say nothing of a magnet's slopes."}, "notes": ["The remaining notes are on the crystal's structure and ground state.", "In our tests on oxides, the gap in r²SCAN with a U missed measured ones by 0.5 eV on average, and was about as often too wide as too narrow.", "r²SCAN+U can choose the wrong magnetic order, or give one to a crystal that really has none."], "values": {"gap_slope_with_pressure_meV_per_GPa": 86.5, "gap_slope_with_log_volume_eV": -3.51, "least_direct_gap_slope_with_log_volume_eV": -3.5, "log_moment_slope_with_log_volume": 0.1, "hydrostatic_bulk_modulus_GPa": 40.6}, "structure": {"cell": {"a": 6.684, "c": 11.768}, "sites": [["Rb", "4f", 0.3147, 0.3147, 0], ["K", "4d", 0, 0.5, 0.25], ["K", "4e", 0, 0, 0.221], ["Co", "4g", 0.2043, 0.7957, 0], ["O", "2a", 0, 0, 0], ["O", "8j", 0.2167, 0.2167, 0.3589]], "relaxed_in": "r²SCAN+U (U = 2.3 eV on Co)", "starting_structure": "a calculated one from the Materials Project"}, "ground_state": {"method": "r²SCAN+U", "program": "dft", "energy_above_hull_meV_per_atom": 0, "band_gap_eV": 2.07, "magnetic_order": "antiferromagnetic"}, "notes_on_the_results": {"notes": ["With 2% less and more volume (steps of 0.02 in ln V), and the shape and atoms relaxed, in the same magnetic order, the pressure changes by +0.85 and −0.77 GPa, which is a bulk modulus of 40.6 GPa. Each 1% of volume changes a by 0.38% and c by 0.24%.", "The r²SCAN+U gap changes by +70 meV when squeezed and by −70 meV when stretched, so dE/d ln V is −3.51 eV and dE/dP is 86.5 meV per GPa.", "The gap stays direct, so the least direct gap has nearly the same slope.", "The integral of the spin density's size, which is 0.48 μB per atom, changes by −0.20% when squeezed and by +0.20% when stretched, so d ln m/d ln V is 0.10."]}, "run_times": {"this_property": ["r²SCAN+U relaxation in a fixed cell, 6 runs (26 atoms, 72 k-points, spin-polarised): from 65 s (2 steps) to 1.7 min (4 steps) on 16 vCPUs (AMD EPYC), summing to 8.3 min.", "r²SCAN+U single point with band energies, 3 runs (26 atoms, 72 k-points, bands at 34 k-points, spin-polarised): 51 to 62 s each on 16 vCPUs (AMD EPYC), summing to 2.9 min.", "Together these used 3.0 vCPU-hours."]}}